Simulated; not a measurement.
{"formula": "Y3Mg3IrCuZn", "space_group": "P-6", "property": "optical response and colour of a metal", "method": {"name": "r²SCAN", "program": "dft", "known_error": "In our tests on 21 metals, its reflectance near 633 nm missed the measured one by 4 percentage points in the median, but by 19 to 28 in copper, TiN and AuAl₂, and in an earlier test by 38 in VN."}, "notes": ["The spectrum is that of independent particles, without local fields or spin–orbit coupling. The free electrons' damping isn't calculated, but taken as 0.1 eV. The transitions between bands are smeared by 0.1 eV, and their lifetimes, which would smooth peaks and dips, are left out.", "A reflectance is a flat surface's at normal incidence, and the colour is that of its mirror reflection in daylight. They and ε are means over polarisations. The film is free-standing and has that mean ε, and the sunlight is AM1.5G. The sphere is far smaller than the wavelength, and a value for a range is a mean over photon energy.", "The lowest plasmon is taken as the first energy at which ε₁ rises through zero with an ε₂ under 2, or under 5 if that zero is sharp. The strongest peak of energy loss can lie far higher. Over 8 eV ε₁ often grazes zero, so the plasmon can be many eV wide, and another zero could have counted. Its energy hasn't been tested against measurement."], "structure": {"cell": {"a": 7.552, "c": 3.935}, "sites": [["Y", "3j", 0.3103, 0.0689, 0], ["Mg", "3k", 0.0887, 0.6639, 0.5], ["Ir", "1b", 0, 0, 0.5], ["Cu", "1c", "1/3", "2/3", 0], ["Zn", "1f", "2/3", "1/3", 0.5]], "relaxed_in": "r²SCAN", "starting_structure": "a calculated one from the Open Quantum Materials Database"}, "values": {"unscreened_plasma_energy_of_free_electrons_eV": 3.64, "least_unscreened_plasma_energy_over_polarisations_eV": 3.11, "polarisation_of_plasmon_and_onset": "along c", "lowest_plasmon_eV": 12.67, "interband_onset_eV": null, "reflectance_percent": {"450 nm": 55, "550 nm": 59, "633 nm": 62, "650 nm": 62}, "permittivity_at_633_nm": {"ε1": -8.3, "ε2": 18}, "interband_ε2": {"0.5 eV": 83, "0.75 eV": 50, "1 eV": 36, "1.25 eV": 22, "1.5 eV": 23, "2 eV": 17, "3 eV": 9.1, "5 eV": 5.1}, "plasmonic_quality_−ε1/ε2_at_633_nm": 0.46, "colour_CIELAB": {"L*": 82, "a*": 0, "b*": 4, "C*": 4}, "sunlight_absorbed_by_an_opaque_piece_percent": 35, "daylight_through_a_10_nm_film_percent": 27, "width_of_hyperbolic_range_eV": 0.0, "absorption_of_a_small_sphere_in_water_um2_per_um3": {"400 to 700 nm": 21, "700 to 1350 nm": 5.4}, "mean_interband_ε2_from_800_to_2500_nm": 39}, "ground_state": {"method": "r²SCAN", "program": "dft", "energy_above_hull_meV_per_atom": 0, "magnetic_order": "none"}, "notes_on_the_results": {"notes": ["The free electrons' plasma energy is 3.64 eV (3.1 across c and 4.5 along c). The plasmon is given for light polarised along c, where the crystal conducts best. With the transitions between bands, the lowest plasmon lies at 12.67 eV, where that polarisation's ε₁ rises through zero and ε₂, with the free electrons' part, is 0.58.", "For light polarised along c, the ε₂ of the transitions between bands is already over 1 at 0.3 eV, the lowest energy that is looked at, so no onset is given. A clear window, in which it stays under 1 just above the plasmon, is looked for only where the plasmon lies under 5 eV.", "The absorption of a small sphere of it in water has no strong, clear peak between 0.5 and 5 eV, but rises to 88 μm² per μm³ by 5 eV. The sphere's plasmon needs ε₁ near −3.5 and a small ε₂."]}, "run_times": {"this_property": ["r²SCAN single point with independent-particle optics (9 atoms, 396 k-points, 134 bands, k·p interpolation between the k-points): 92 s on 4 vCPUs (AMD EPYC)."]}}